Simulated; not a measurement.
{"formula": "K2TiO2Se", "space_group": "C2/c", "property": "refractive index and optical absorption", "method": {"name": "r²SCAN by independent particles, moved to HSE06's gap, without excitons, local fields, phonons or spin–orbit coupling", "program": "dft", "known_error": "In our tests on 54 crystals with direct gaps over 1.2 eV, it missed the refractive index measured below the gap by 3% on average, while Abbe numbers were about a quarter too high, and absorption near the edge was often only half the measured."}, "notes": ["The onsets share the error of HSE06's gap. In our tests on 25 oxides of early transition metals to which it gave 2 to 4 eV, HSE06 missed the measured gap, mostly an edge of absorption, by 0.4 eV on average, and was usually too wide.", "Coordinates of k are in the reciprocal axes of the conventional cell.", "The remaining notes are on the crystal's structure and ground state.", "The gap in r²SCAN is typically 20 to 30% too narrow, by our tests."], "values": {"refractive_index_at_long_wavelengths": 1.98, "electronic_permittivity": 3.92, "refractive_index_at_589_nm": 2.06, "refractive_index_at_589_nm_by_polarisation": {"at 12° from a": 1.92, "at 12° from c": 2.04, "along b": 2.21}, "birefringence_at_long_wavelengths": 0.223, "birefringence_at_589_nm": 0.295, "abbe_number": 16, "onset_of_direct_absorption_at_1_per_μm_eV": 3.67, "onset_above_band_gap_eV": 0.36, "onset_of_direct_absorption_at_10_per_μm_eV": 3.83, "direct_absorption_at_589_nm_per_μm": 0, "efficiency_of_an_ideal_solar_cell_0.5_μm_thick_by_direct_absorption_percent": 0.7}, "structure": {"cell": {"a": 10.254, "b": 8.786, "c": 5.478, "beta": 90.45}, "sites": [["K", "8f", 0.1793, 0.1556, 0.2609], ["Ti", "4e", 0, 0.5537, 0.25], ["O", "8f", 0.1181, 0.4657, 0.4652], ["Se", "4e", 0, 0.8328, 0.25]], "relaxed_in": "r²SCAN", "starting_structure": "a calculated one from the Open Quantum Materials Database"}, "ground_state": {"method": "r²SCAN", "program": "dft", "energy_above_hull_meV_per_atom": 20, "magnetic_order": "none"}, "notes_on_the_results": {"notes": ["Every transition is moved up by 0.84 eV, which makes the least direct gap 3.46 eV, as in HSE06. The band gap in HSE06 is 3.31 eV, and without phonons nothing is absorbed between the two.", "The transition across r²SCAN's least direct gap, at a point near k = (0.9, 0, −0.2), is weak: its Kane energy 2|p|²/m is 0.02 eV, as a mean over polarisations. The first transition at that point whose mean Kane energy is 1 eV or more lies 2.13 eV higher.", "Some polarisation reaches 1 per μm at 3.61 eV, and at 4.14 eV all of them do, a spread of 0.53 eV. The first polarisation lies along b and the last nearly perpendicular to the bc plane, 90° apart.", "Up to 10 eV, the mean ε₂, smoothed by 0.1 eV, has peaks of 3.0 at 4.6 eV, 4.2 at 5.8 eV, 5.6 at 7.1 eV and 4.9 at 8.4 eV."]}, "run_times": {"this_property": ["HSE06 single point with band energies (12 atoms, 50 k-points, bands at 6 k-points): 25 s on 16 vCPUs (Intel Xeon).", "r²SCAN single point with independent-particle optics (12 atoms, 64 k-points, 116 bands, k·p interpolation between the k-points): 58 s on 4 vCPUs (Intel Xeon).", "r²SCAN single point with independent-particle optics (12 atoms, 64 k-points, 1 k-point for the optics, 33 empty bands): 24 s on 4 vCPUs (Intel Xeon).", "Together these used 12 vCPU-minutes."]}}